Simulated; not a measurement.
{"formula": "La2IrAg", "space_group": "P2_1/m", "property": "barrier to an atom's migration", "of": {"atom": "La", "mechanism": "vacancy", "path": "the easiest"}, "method": {"name": "r²SCAN in a supercell, on paths from nudged elastic bands in the learned potential PET-MAD", "program": "The DFT code, with UPET 0.3.1 and ASE 3.30 for the paths", "known_error": "For vacancies in eight pure metals in our tests, plain r²SCAN missed measured barriers by 0.12 eV on average."}, "notes": ["The barrier is the least energy, above the lowest form of one isolated vacancy, at which the hops that were found join into an endless path. The energy to make the vacancy, its binding to other defects, and zero-point motion are left out.", "The supercell has 64 atoms and repeats every 12.3 Å, with the crystal's lattice held. The vacancy is neutral, since the crystal is a metal.", "The potential's own figures and the size corrections come from structures that the learned potential PET-MAD relaxed and DFT didn't. The potential was trained on r²SCAN.", "Only hops between La's own sites were tried, though in an alloy a path through another element's may be lower.", "Each energy has its own size correction, for the strain between the defect and its periodic copies, which the potential finds in a cell of 320 atoms.", "An element's sites are numbered in the order in which the structure lists them.", "The search follows a limited number of forms and hops, and can miss a lower path.", "Fixed settings of the search for hops, unless a run says otherwise: BFGS relaxes the defect's forms to 0.015 eV/Å or for 150 steps, whichever comes first. Each hop is first relaxed halfway along, in up to 5 of the roomiest ways past the atoms in between. Only hops that may bear on a barrier, and a few more, get a band, by one of those ways. Another way gets one only if its middle lies below that band's top, so a lower way can be missed. A band starts with 5 to 9 images between its ends, and has springs of 1 eV/Å² and the improved tangent. FIRE moves it to 0.3 eV/Å or for 25 steps, and then, with its top image climbing and looser limits for the others, to 0.04 eV/Å or for 80 steps. A band that passes a resting place is split there. A top image that hasn't settled is then moved on its own, by BFGS. A hop is given up if its ends relax to other places, if over 0.12 eV/Å is left on its top image, or if an atom jumps over 2.2 Å between images. In a larger cell BFGS relaxes each form and saddle to 0.01 eV/Å or for 110 steps, with a saddle kept from moving along its unstable mode, or along its band if none is found. It counts as lost there if its fastest atom's distance to one of its 4 nearest neighbours changes by over 0.3 Å. Any band still running 120 minutes into the search is stopped, and so is any relaxation at 180 minutes.", "Fixed settings of the denser bands in PET-MAD: up to 12 hops that still have no saddle, and may decide the easiest path or the barrier that was asked for, get such bands from two starts, and keep the lower. Those have 7 to 35 images between their ends, whatever number the run has set, and springs of 5 eV/Å². FIRE moves them whole for up to 250 steps, and only then do their top images climb, by BFGS. They are given up 220 minutes into the search, and in this potential the search's other two limits on time are 180 minutes longer than usual.", "Fixed settings of DFT's correction of a hop: it takes up to 10 quasi-Newton steps, which start from the potential's force constants and move no atom over 0.2 Å. They end once the next is predicted to change the energy by under 0.02 eV, or 0.06 after the last that is allowed, and that change is added. A saddle whose first forces reach 0.15 eV/Å (rms) is also tested by a step off it, if any step is left.", "The values leave out spin–orbit coupling."], "caution": "The crystal's structure or ground state is in some doubt; see the notes after the results.", "structure": {"cell": {"a": 6.168, "b": 4.476, "c": 8.37, "beta": 111.3}, "sites": [["La", "2e", 0.2174, 0.25, 0.1577], ["La", "2e", 0.2463, 0.25, 0.726], ["Ir", "2e", 0.6978, 0.25, 0.0427], ["Ag", "2e", 0.6538, 0.25, 0.5355]], "relaxed_in": "r²SCAN", "starting_structure": "a guess, made by putting other elements into another crystal's structure, and relaxing or resizing it with learned potentials"}, "values": {"barrier_eV": 0.79, "path_crosses_the_crystal": "along b", "hops_calculated_in_DFT": [{"between": "La2 and La1", "length_Å": 3.82, "saddle_above_the_lowest_form_eV": 0.79}, {"between": "La1 and La1", "length_Å": 3.75, "saddle_above_the_lowest_form_eV": 0.84}], "neighbours_of_the_moving_atom": {"at_the_limiting_saddle": "2 Ir at 2.68 to 2.72 Å and 2 Ag at 3.09 Å", "nearest_other_atom_there": "La at 3.74 Å", "nearest_Ir_there_had_they_not_moved": "2.21 to 2.35 Å", "nearest_Ir_when_it_is_on_its_lattice_site": "4 at 2.95 to 3.43 Å"}, "size_correction_in_the_barrier_eV": 0.01, "by_the_learned_potential_alone": {"barrier_eV": 0.67, "energies_along_the_limiting_hop_without_size_correction_eV": [0.0, 0.1, 0.31, 0.57, 0.66, 0.58, 0.41, 0.22, 0.14], "limiting_hop_bows_by_Å": 0.2}}, "ground_state": {"method": "r²SCAN", "program": "dft", "energy_above_hull_meV_per_atom": 0, "magnetic_order": "none"}, "notes_on_the_results": {"notes": ["As the potential relaxes it, without DFT, the vacancy is lowest at La2. It is 0.16 eV higher at La1.", "On the potential's vacancy and saddle, r²SCAN found forces of 0.08 eV/Å (rms). Relaxing them in r²SCAN moved atoms by up to 0.14 Å. That took 1 step for the vacancy and 2 steps for the saddle.", "Of 16 candidate hops, the potential has a finished band for 7. With no correction for the cell's size, it has the limiting hop's top at 0.66 eV. The lowest hops that this calculation left to the potential are one from La2 to La1, of 3.68 Å along c, with its top at 0.56 eV; one from La2 to La1, of 4.02 Å, at 0.96 eV; one from La2 to La2, of 4.49 Å, at 1.60 eV. Those with no finished band include one from La1 to La1, of 4.48 Å along b, whose roughly relaxed middle lies at 2.55 eV.", "By the potential alone, on structures that it relaxed and with its size corrections, joining hops into one network in the ab plane takes 0.09 eV more than its own easiest path.", "Joining hops into one network in all three directions takes 1.60 eV, by a calculation that rests partly on structures which only the potential relaxed.", "To the potential this lattice is stretched, with a mean tension of 1.0 GPa, which can shift its own values.", "In the supercell the potential has 0.66 eV for the saddle that limits its own easiest path, and on the same structures, with no atom moved, a second potential, PET-OMat, has 0.91 eV.", "The remaining notes are on the crystal's structure and ground state.", "Learned potentials relaxed some other structures of this formula and put them higher, and DFT didn't calculate them, so one may still be lower."]}, "run_times": {"this_property": ["The learned potential PET-MAD, relaxations and nudged elastic bands for a vacancy's hops, then single points of the smaller cell in PET-OMat (63 atoms, at least 7 paths, minima and saddles relaxed again with 319 atoms): 2.3 min on 16 vCPUs (Intel Xeon).", "The learned potential PET-MAD, finite-difference Hessian to precondition DFT's steps, 3 runs (63 atoms): 31 to 56 s each on 4 vCPUs, summing to 2.4 min.", "r²SCAN single point, 7 runs (63 atoms, 36 k-points): 2.0 to 4.4 min each on 16 vCPUs, summing to 22 min.", "Together these used 6.7 vCPU-hours."]}}